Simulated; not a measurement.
{"material": "amorphous SiO₂/largely crystalline HfO₂ with an oxide layer of 75% Be and 25% Ti", "family": "dipole layers between amorphous silica and largely crystalline hafnia", "design": {"dopant": "Ti", "codopant": "Be", "share": 75}, "added_cations_1e14_per_cm2": {"Be": 5.44, "Ti": 1.81}, "method": "Learned potentials made this structure. NEP89 quenched the two films, and PET-MAD relaxed them, and then, with every mass set to 25 u, melted the middle of the stack at 5000 K, held it at 3200 K for 4.5 ps, cooled it to 1400 K in 9 ps and then to 100 K, and relaxed it. r²SCAN at 500 eV (PAW, Γ point, dipole correction) then relaxed it for up to 12 steps, towards 0.12 eV/Å. Atoms tagged 0 stayed where the potentials put them, and those tagged 2 moved as one body. The undoped stacks' and crystalline oxides' values were calculated beforehand in the DFT code, with the same PAW files. A threshold shift is the vacuum step of a blank, which is the same stack with a layer of HfO₂, less this stack's.", "check_against_measurements": "This method missed its check: for six elements, differences between mean shifts were 0.32 V off, where 0.25 was allowed and predicting no change gives 0.44. That supports a large change's direction, and not its size. The other quantities are unchecked. No measured shift was compared for Be. Measured with Ti alone, in other stacks: about +0.25 V for 1 nm of its oxide (Maeng et al., Applied Physics Letters 96, 082905, 2010).", "limits": "There is no silicon channel, gate metal or fixed charge, and the layer was put at the interface by hand. The potentials have no explicit long-range electrostatics. PET-MAD's energies favour large dipoles more than r²SCAN's do, so it probably exaggerates differences between layers. The slab's free faces can set its gap. The melt's height is fixed by an assumed volume for each oxide, which the added thickness mostly repeats.", "note": "This is one small glass. Its step scatters from glass to glass by 0.6 to 1.2 V, depending on the layer, so only the mean of many is a prediction. A state's shares are as the DFT code divides it among the atoms, and another division would give other shares.", "zero_of_the_shifts": "The blank only adds HfO₂ to HfO₂, which should shift nothing, yet its vacuum step lies 0.26 ± 0.05 V from that of the stack with no layer, for an unknown cause. So the zero of these shifts is unsure by about that much, and those from the blank were mostly more negative than the measured ones.", "threshold_shift_of_all_cells_V": {"mean": 0.125, "standard_error": 0.074, "cells": 128, "mean_from_the_stack_with_no_layer": 0.389}, "r2SCAN": {"vacuum_step_hafnia_less_silica_eV": -2.059, "slab_gap_eV": 3.796, "highest_filled_state_shares": {"O": 0.95, "Si": 0.03, "Hf": 0.0, "Be": 0.02, "Ti": 0.0}, "lowest_empty_state_shares": {"O": 0.2, "Si": 0.0, "Hf": 0.04, "Be": 0.01, "Ti": 0.75}, "threshold_shift_V": 0.631, "largest_force_left_eV_per_angstrom": 0.111, "dopants": {"Be": {"effective_coordination_number": 3.42, "oxygen_bond_angstrom": 1.595, "share_of_its_oxygens_on_Si": 0.4, "share_of_its_oxygens_on_Hf": 0.47}, "Ti": {"effective_coordination_number": 4.08, "oxygen_bond_angstrom": 1.855, "share_of_its_oxygens_on_Si": 0.22, "share_of_its_oxygens_on_Hf": 0.56}}, "Si_O_Si_bridges": 43, "oxygens_on_one_Si": 10, "O_O_bonds": 0}, "structure_from_the_learned_potentials": {"cell_angstrom": [10.5, 10.5, 28.0], "elements": "O Si Si Si O O O Si O O O Si Si O Si O Si Si Si O Si O O Si O O O Si Si O O O O O Si O O Si O O Si O O O O Si O O Si O O O O Si O Si O O O Si Si O O Si O O O O O O O O O O O O O O O Hf O O O Hf O O O Hf O O Hf O Hf O O O O Hf O O O Hf O O Hf O O Hf Hf Hf O O O Hf O Hf O O O O O Hf Hf Hf Hf O O O Hf Hf O O Hf O O O Hf Hf Hf O Hf O O O Be O Be Be O O Be O O Be O O Be O Ti O Ti O", "tags": "001111000001101110010001101001100011101001111100110101001111100011011110122121111112121212212111211222211221211221212212121221111222122211212221111111111111111111", "positions_angstrom": [[3.377, 3.662, 5.906], [4.443, 4.417, 6.89], [7.167, 6.559, 9.098], [2.188, 2.024, 15.853], [0.998, 7.682, 12.655], [2.182, 9.105, 10.954], [4.053, 10.207, 8.355], [3.452, 9.07, 7.352], [10.32, 10.194, 5.72], [0.429, 7.787, 7.003], [9.6, 4.135, 7.218], [3.233, 0.81, 13.432], [4.888, 0.274, 9.54], [0.727, 4.237, 5.262], [1.994, 4.898, 15.325], [4.332, 1.738, 9.735], [0.747, 8.345, 11.203], [1.226, 7.245, 8.351], [0.24, 4.218, 8.336], [0.524, 4.908, 16.134], [5.361, 7.169, 6.834], [0.87, 9.965, 8.174], [9.397, 2.346, 5.229], [8.195, 8.7, 11.272], [0.902, 1.285, 9.957], [4.699, 8.564, 6.448], [7.366, 2.317, 10.117], [9.644, 3.925, 5.631], [10.428, 0.563, 8.85], [9.893, 6.993, 14.439], [9.005, 0.204, 9.441], [4.219, 6.012, 6.767], [7.773, 5.666, 7.862], [6.551, 6.678, 5.842], [1.544, 2.255, 11.112], [3.093, 5.598, 16.389], [10.033, 3.917, 9.751], [0.819, 9.331, 6.674], [2.149, 0.771, 14.747], [2.749, 7.837, 8.19], [1.814, 3.294, 6.109], [7.92, 7.743, 9.948], [2.47, 1.471, 12.191], [5.347, 8.773, 14.494], [5.306, 3.724, 10.933], [3.615, 9.041, 11.711], [6.019, 4.172, 6.497], [0.948, 5.666, 8.448], [7.59, 0.708, 10.015], [6.411, 0.232, 9.031], [9.992, 1.498, 7.596], [9.786, 9.038, 11.421], [1.41, 1.772, 5.698], [4.085, 3.296, 9.901], [2.364, 9.515, 6.224], [7.235, 5.285, 6.352], [4.452, 7.678, 12.023], [2.565, 3.406, 10.505], [0.568, 7.64, 9.773], [9.832, 4.101, 11.392], [6.955, 3.806, 10.734], [4.112, 3.984, 8.415], [5.928, 7.349, 8.362], [10.37, 1.303, 6.015], [6.931, 5.317, 10.105], [0.291, 2.879, 11.931], [1.483, 3.366, 7.707], [7.477, 10.186, 11.289], [4.587, 1.428, 13.974], [8.228, 3.924, 11.761], [4.66, 9.953, 10.896], [8.346, 4.826, 5.236], [6.726, 2.151, 17.423], [3.367, 5.293, 20.954], [10.366, 0.042, 20.951], [8.637, 6.485, 19.211], [6.866, 7.821, 20.763], [4.741, 4.008, 18.609], [7.71, 1.159, 14.384], [3.743, 9.505, 18.597], [5.97, 7.549, 16.614], [1.847, 1.183, 19.123], [3.552, 1.96, 16.709], [10.367, 3.819, 22.339], [0.612, 9.591, 18.169], [8.615, 2.526, 22.711], [6.446, 10.328, 16.338], [1.616, 1.156, 21.233], [6.044, 3.634, 15.212], [5.116, 7.778, 22.719], [3.367, 3.818, 22.336], [4.631, 6.413, 14.505], [5.118, 1.155, 21.233], [8.601, 1.091, 19.174], [1.378, 6.396, 19.122], [3.759, 9.776, 16.701], [3.365, 2.567, 20.75], [6.053, 1.679, 15.313], [4.904, 1.001, 19.073], [1.62, 4.966, 22.77], [3.366, 0.04, 20.948], [8.617, 6.411, 21.25], [1.616, 2.525, 22.704], [9.047, 3.788, 18.46], [0.111, 4.949, 18.196], [8.617, 10.222, 22.767], [10.367, 5.295, 20.958], [6.786, 7.305, 18.503], [10.366, 9.075, 22.346], [3.667, 7.962, 15.792], [5.094, 6.456, 19.213], [5.117, 2.524, 22.705], [10.359, 2.571, 20.752], [6.072, 5.516, 15.636], [5.117, 4.965, 22.769], [10.005, 8.056, 18.675], [10.358, 7.822, 20.764], [8.614, 7.779, 22.725], [8.19, 8.902, 18.394], [6.865, 2.569, 20.751], [3.294, 7.669, 17.82], [8.616, 1.159, 21.236], [7.036, 3.642, 18.623], [5.119, 6.407, 21.247], [6.868, 3.818, 22.338], [1.839, 8.442, 15.133], [5.647, 9.112, 18.762], [2.313, 3.359, 14.973], [7.0, 0.165, 18.22], [3.367, 9.074, 22.342], [6.869, 5.294, 20.955], [1.618, 10.221, 22.764], [10.441, 0.942, 18.214], [5.116, 10.221, 22.765], [1.614, 7.779, 22.717], [8.618, 4.967, 22.771], [3.326, 5.7, 18.464], [3.441, 2.486, 18.628], [6.867, 9.073, 22.345], [1.979, 4.027, 18.432], [1.617, 6.408, 21.247], [6.868, 0.041, 20.951], [3.364, 7.819, 20.762], [6.9, 5.319, 17.529], [6.47, 8.847, 15.688], [10.409, 9.751, 14.436], [1.344, 9.894, 14.956], [0.674, 6.163, 13.03], [7.197, 6.309, 14.292], [7.958, 8.686, 15.087], [10.268, 6.299, 15.742], [10.073, 6.782, 17.178], [7.604, 7.928, 12.586], [0.473, 8.163, 14.126], [9.046, 0.383, 16.799], [1.777, 5.726, 14.022], [8.345, 7.429, 14.094], [3.32, 9.734, 13.153], [8.744, 10.338, 15.115], [10.35, 5.463, 11.979], [5.719, 7.456, 13.352], [0.831, 1.891, 16.684]]}, "structure_after_r2SCAN": {"cell_angstrom": [10.5, 10.5, 28.0], "elements": "O Si Si Si O O O Si O O O Si Si O Si O Si Si Si O Si O O Si O O O Si Si O O O O O Si O O Si O O Si O O O O Si O O Si O O O O Si O Si O O O Si Si O O Si O O O O O O O O O O O O O O O Hf O O O Hf O O O Hf O O Hf O Hf O O O O Hf O O O Hf O O Hf O O Hf Hf Hf O O O Hf O Hf O O O O O Hf Hf Hf Hf O O O Hf Hf O O Hf O O O Hf Hf Hf O Hf O O O Be O Be Be O O Be O O Be O O Be O Ti O Ti O", "tags": "001111000001101110010001101001100011101001111100110101001111100011011110122121111112121212212111211222211221211221212212121221111222122211212221111111111111111111", "positions_angstrom": [[3.377, 3.662, 5.906], [4.443, 4.417, 6.89], [7.142, 6.527, 9.102], [2.06, 1.887, 15.891], [0.971, 7.574, 12.64], [2.133, 9.053, 10.962], [4.053, 10.207, 8.355], [3.452, 9.07, 7.352], [10.32, 10.194, 5.72], [0.429, 7.787, 7.003], [9.6, 4.135, 7.218], [3.134, 0.745, 13.466], [4.882, 0.262, 9.549], [0.727, 4.237, 5.262], [1.885, 4.769, 15.317], [4.367, 1.742, 9.698], [0.702, 8.287, 11.204], [1.226, 7.245, 8.351], [0.24, 4.218, 8.336], [0.428, 4.87, 16.128], [5.361, 7.169, 6.834], [0.87, 9.965, 8.174], [9.397, 2.346, 5.229], [8.149, 8.632, 11.332], [0.911, 1.267, 9.957], [4.699, 8.564, 6.448], [7.328, 2.259, 10.164], [9.644, 3.925, 5.631], [10.428, 0.563, 8.85], [9.743, 6.955, 14.499], [9.017, 0.2, 9.475], [4.219, 6.012, 6.767], [7.773, 5.666, 7.862], [6.551, 6.678, 5.842], [1.528, 2.23, 11.118], [3.025, 5.385, 16.39], [10.014, 3.866, 9.729], [0.819, 9.331, 6.674], [2.022, 0.658, 14.762], [2.749, 7.837, 8.19], [1.814, 3.294, 6.109], [7.872, 7.681, 10.012], [2.421, 1.44, 12.222], [5.222, 8.754, 14.553], [5.28, 3.7, 10.958], [3.568, 9.028, 11.707], [6.019, 4.172, 6.497], [0.948, 5.666, 8.448], [7.589, 0.654, 10.054], [6.414, 0.154, 9.077], [9.992, 1.498, 7.596], [9.742, 8.953, 11.464], [1.41, 1.772, 5.698], [4.077, 3.286, 9.894], [2.364, 9.515, 6.224], [7.235, 5.285, 6.352], [4.424, 7.675, 12.01], [2.562, 3.37, 10.519], [0.524, 7.638, 9.753], [9.806, 4.05, 11.358], [6.925, 3.765, 10.732], [4.112, 3.984, 8.415], [5.928, 7.349, 8.362], [10.37, 1.303, 6.015], [6.891, 5.256, 10.069], [0.256, 2.837, 11.926], [1.483, 3.366, 7.707], [7.477, 10.139, 11.335], [4.473, 1.346, 14.055], [8.207, 3.908, 11.75], [4.594, 9.985, 10.924], [8.346, 4.826, 5.236], [6.483, 2.003, 17.556], [3.087, 5.064, 20.996], [10.086, -0.187, 20.993], [8.318, 6.306, 19.266], [6.586, 7.591, 20.806], [4.504, 3.801, 18.722], [7.534, 1.036, 14.494], [3.358, 9.326, 18.684], [5.705, 7.464, 16.651], [1.661, 0.896, 19.164], [3.445, 1.856, 16.723], [10.087, 3.59, 22.382], [0.387, 9.338, 18.308], [8.335, 2.296, 22.753], [6.213, 10.208, 16.508], [1.336, 0.926, 21.276], [5.908, 3.523, 15.324], [4.836, 7.548, 22.762], [3.087, 3.588, 22.379], [4.464, 6.397, 14.49], [4.838, 0.925, 21.276], [8.371, 0.817, 19.186], [1.111, 6.176, 19.15], [3.478, 9.665, 16.808], [3.085, 2.337, 20.792], [5.898, 1.562, 15.442], [4.631, 0.812, 19.145], [1.34, 4.736, 22.813], [3.086, -0.19, 20.99], [8.337, 6.182, 21.293], [1.336, 2.296, 22.747], [8.793, 3.645, 18.45], [-0.117, 4.756, 18.167], [8.337, 9.992, 22.81], [10.087, 5.066, 21.0], [6.474, 7.163, 18.546], [10.086, 8.845, 22.388], [3.51, 7.884, 15.844], [4.814, 6.259, 19.259], [4.837, 2.295, 22.748], [10.079, 2.341, 20.795], [5.841, 5.422, 15.634], [4.837, 4.735, 22.812], [9.669, 7.858, 18.718], [10.078, 7.592, 20.807], [8.334, 7.549, 22.768], [7.872, 8.744, 18.431], [6.585, 2.339, 20.793], [3.022, 7.488, 17.832], [8.336, 0.929, 21.278], [6.755, 3.556, 18.672], [4.839, 6.177, 21.29], [6.588, 3.588, 22.381], [1.694, 8.331, 15.122], [5.278, 8.915, 18.884], [2.123, 3.211, 14.992], [6.597, 0.02, 18.408], [3.087, 8.844, 22.385], [6.589, 5.064, 20.998], [1.338, 9.991, 22.807], [10.232, 0.708, 18.225], [4.836, 9.991, 22.808], [1.334, 7.549, 22.76], [8.338, 4.737, 22.814], [3.078, 5.526, 18.481], [3.177, 2.308, 18.656], [6.587, 8.843, 22.388], [1.755, 3.839, 18.44], [1.337, 6.178, 21.29], [6.588, -0.189, 20.993], [3.084, 7.589, 20.805], [6.593, 5.206, 17.56], [6.309, 8.782, 15.778], [10.309, 9.639, 14.275], [1.215, 9.778, 14.861], [0.798, 6.028, 12.885], [7.038, 6.251, 14.367], [7.795, 8.617, 15.179], [10.095, 6.22, 15.77], [9.747, 6.581, 17.217], [7.539, 7.892, 12.662], [0.346, 8.028, 14.087], [9.11, 0.192, 16.683], [1.74, 5.576, 13.99], [8.211, 7.353, 14.171], [3.225, 9.675, 13.162], [8.674, 10.21, 15.036], [10.361, 5.417, 11.898], [5.616, 7.452, 13.404], [0.761, 1.758, 16.808]]}, "run_times": ["melt and quench of 2 cells with the learned potential PET-MAD, 64 runs (162 atoms): 3,351 to 7,059 s each on 4 vCPUs (AMD EPYC).", "r²SCAN relaxation, 128 runs (162 atoms): 124 to 1,234 s each on 16 vCPUs (AMD EPYC, Intel Xeon).", "HSE06 single point, 4 runs (162 atoms): 381 to 1,154 s each on 16 vCPUs (AMD EPYC, Intel Xeon)."]}